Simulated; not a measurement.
{"formula": "V3Al", "space_group": "Pm-3n", "property": "a calculation that gave no result", "of": {"calculation": "a slab", "settings": {"faces": 3, "most_electrons": 2100, "hybrid_electrons": 1200, "states": true, "thickness": 12, "hybrid": false}, "face": "(1 1 1)", "cut": "2 of 2"}, "method": {"name": "a slab, for the crystal as relaxed in r²SCAN", "program": "dft"}, "notes": ["The remaining notes are on the crystal's structure and ground state.", "A real form can lie above another if it is made at high pressure or temperature. DFT can also misrank two forms, as r²SCAN puts rutile above anatase, and hcp Co above bcc.", "r²SCAN can give a metal moments that are too large, or that the real one lacks, and can choose the wrong order."], "caution": "The crystal's structure or ground state is in some doubt; see the notes after the results.", "structure": {"cell": {"a": 4.843}, "sites": [["V", "6c", 0.25, 0, 0.5], ["Al", "2a", 0, 0, 0]], "relaxed_in": "r²SCAN", "starting_structure": "a calculated one from the Materials Project"}, "ground_state": {"method": "r²SCAN", "program": "dft", "energy_above_hull_meV_per_atom": 96, "magnetic_order": "antiferromagnetic"}, "notes_on_the_results": {"notes": ["The slab of (1 1 1) gave no values. A run needed more time or memory than it was given.", "The remaining notes are on the crystal's structure and ground state.", "The crystal lies 96 meV per atom above another structure of this formula, one from our own calculations in space group Fm-3m.", "In its magnetic order, a distortion strains the crystal by up to 0.9% and shifts atoms by up to 0.06 Å, which is averaged out in the structure that is given."]}, "run_times": {"this_calculation": ["The learned potential PET-OMat, first guess at the structure, which DFT may not use (8 atoms): 7 s on 4 vCPUs (Intel Xeon).", "The learned potential PET-OMat, screening and relaxations of candidate slabs, 3 runs (at most 96 atoms): from 50 s (1 face) to 1.8 min (8 faces) on 16 vCPUs (Intel Xeon), summing to 3.5 min.", "r²SCAN relaxation in a fixed cell, 4 runs (spin-polarised, cell with vacuum): from 16 min (24 atoms, 64 k-points, 12 steps) to 79 min (48 atoms, 24 k-points, 8 steps) on 16 vCPUs, summing to 3.6 h.", "r²SCAN relaxation in a fixed cell (64 atoms, 24 k-points, spin-polarised, cell with vacuum, 8 steps): 3.5 h on 32 vCPUs (AMD EPYC).", "r²SCAN single point, 10 runs (spin-polarised): from 3.6 min (8 atoms, 2,016 k-points) to 54 min (48 atoms, 48 k-points, cell with vacuum) on 16 vCPUs (AMD EPYC), summing to 2.7 h.", "r²SCAN relaxation in a fixed cell, with its SCF unconverged, 4 runs (spin-polarised, cell with vacuum): from 58 min (48 atoms, 25 k-points) to 2.5 h (64 atoms, 24 k-points) on 16 vCPUs (AMD EPYC), summing to 6.8 h.", "r²SCAN relaxation in a fixed cell, unfinished (48 atoms, 25 k-points, spin-polarised, cell with vacuum): 5.0 h on 32 vCPUs (AMD EPYC).", "r²SCAN relaxation in a fixed cell, out of memory (64 atoms, 24 k-points, spin-polarised, cell with vacuum): 5 s on 32 vCPUs (AMD EPYC).", "Together these used 483 vCPU-hours."]}}